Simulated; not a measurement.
{"formula": "Tl2ZrS3", "space_group": "P2_1/m", "property": "Seebeck coefficient against doping and temperature", "of": {"carriers": "holes"}, "method": {"name": "Boltzmann equation at a constant relaxation time, on HSE06's bands with spin–orbit coupling, as our own script fitted them to its levels and r²SCAN's", "program": "The DFT code and BoltzTraP2 26.3.1", "known_error": "In our only tests with gaps over 1 eV in r²SCAN, on three oxides and TiCoSb, whose gaps reach 2.2 eV, it fell short of all 14 measured coefficients, typically by a third. Our checks add no k-points between the lines that a note describes, so a value can occasionally be off by several times what they show, above all where many bands cross near an edge, as in a supercell."}, "notes": ["Each mass is that of one parabolic band with as many holes and the same conductivity or Seebeck coefficient.", "The values without an axis are for grains of all orientations side by side. In so low a symmetry the axes are the conductivity's principal ones, which are found anew at each doping and temperature.", "While one sign of carrier conducts, the coefficient depends on how the relaxation time changes with energy, and not on its length. The second set of values has scattering in proportion to the density of states, which in doped crystals missed measurements by more, nearly always falling short, and sometimes had the wrong sign.", "The highest power factor is sought among the dopings of 10¹⁷ to 10²¹ per cm³ that give the coefficient the carriers' own sign, and leave the Fermi level within 0.5 eV of the gap.", "Doping only moves the Fermi level in the static crystal's bands, which is crude at 10²¹ per cm³. Phonon drag and polarons are left out, and whether the crystal can be so doped or so heated isn't calculated.", "The remaining notes are on the crystal's structure and ground state.", "Without spin–orbit coupling, a narrow gap in r²SCAN+rVV10 of a compound of Sb, Te, Hg or Tl can be too wide as well as too narrow."], "structure": {"cell": {"a": 7.897, "b": 3.77, "c": 10.273, "beta": 97.35}, "sites": [["Tl", "2e", 0.0628, 0.25, 0.1609], ["Tl", "2e", 0.7508, 0.25, 0.5032], ["Zr", "2e", 0.4118, 0.25, 0.8353], ["S", "2e", 0.1358, 0.25, 0.6916], ["S", "2e", 0.456, 0.25, 0.2873], ["S", "2e", 0.6896, 0.25, 0.0154]], "relaxed_in": "r²SCAN+rVV10", "starting_structure": "a measured one from the Crystallography Open Database"}, "values": {"net_doping_per_cm3": [1e+18, 1e+19, 1e+20, 1e+21], "seebeck_coefficient_microvolt_per_K": {"300 K": [413, 221, 71, 20], "600 K": [500, 304, 128, 43], "900 K": [553, 357, 172, 66]}, "seebeck_coefficient_with_scattering_by_density_of_states_microvolt_per_K": {"300 K": [369, 180, 40, 0], "600 K": [450, 255, 81, -6], "900 K": [497, 300, 115, -2]}, "seebeck_coefficient_by_axis_microvolt_per_K": {"best conducting": {"300 K": [410, 218, 68, 5], "600 K": [495, 299, 120, 19], "900 K": [543, 346, 159, 37]}, "second": {"300 K": [421, 229, 81, 32], "600 K": [518, 323, 149, 65], "900 K": [581, 387, 205, 94]}, "third": {"300 K": [418, 225, 74, 38], "600 K": [509, 313, 139, 72], "900 K": [572, 377, 196, 94]}}, "conductivity_over_relaxation_time_1e18_per_ohm_m_s": {"300 K": [0.075, 0.74, 6.7, 34], "600 K": [0.069, 0.68, 6.2, 34], "900 K": [0.062, 0.61, 5.6, 34]}, "conductivity_over_relaxation_time_by_axis_1e18_per_ohm_m_s": {"best conducting": {"300 K": [0.17, 1.7, 15, 51], "600 K": [0.15, 1.5, 13, 51], "900 K": [0.13, 1.3, 12, 50]}, "second": {"300 K": [0.031, 0.31, 3.1, 31], "600 K": [0.031, 0.31, 3.1, 31], "900 K": [0.031, 0.31, 3.1, 31]}, "third": {"300 K": [0.024, 0.24, 2.3, 21], "600 K": [0.024, 0.23, 2.2, 21], "900 K": [0.023, 0.22, 2.2, 20]}}, "undoped_seebeck_coefficient_microvolt_per_K": {"600 K": 267, "900 K": 197}, "undoped_seebeck_coefficient_with_scattering_by_density_of_states_microvolt_per_K": {"600 K": 845, "900 K": 617}, "undoped_seebeck_coefficient_by_axis_microvolt_per_K": {"best conducting": {"600 K": 888, "900 K": 653}, "second": {"600 K": -628, "900 K": -438}, "third": {"600 K": -4, "900 K": 114}}, "undoped_conductivity_over_relaxation_time_1e18_per_ohm_m_s": {"600 K": 2.1e-05, "900 K": 0.0026}, "undoped_conductivity_over_relaxation_time_by_axis_1e18_per_ohm_m_s": {"best conducting": {"600 K": 3.3e-05, "900 K": 0.004}, "second": {"600 K": 2e-05, "900 K": 0.0028}, "third": {"600 K": 8.8e-06, "900 K": 0.0011}}, "undoped_carriers_of_each_sign_per_cm3": {"600 K": 190000000000000.0, "900 K": 2.7e+16}, "fermi_level_below_the_valence_band_top_eV": {"300 K": [-0.06, 0.01, 0.13, 0.49], "600 K": [-0.18, -0.05, 0.11, 0.48], "900 K": [-0.32, -0.13, 0.08, 0.47]}, "conductivity_mass_in_electron_masses": {"300 K": [0.37, 0.38, 0.42, 0.83], "600 K": [0.41, 0.41, 0.45, 0.83], "900 K": [0.46, 0.46, 0.5, 0.84]}, "seebeck_mass_in_electron_masses": {"300 K": [0.53, 0.53, 0.52, 0.67], "600 K": [0.53, 0.53, 0.53, 0.73], "900 K": [0.53, 0.53, 0.54, 0.75]}, "highest_power_factor_over_relaxation_time_1e10_W_per_m_K2_s": {"300 K": 4.2, "600 K": 10, "900 K": 17}, "doping_at_that_power_factor_per_cm3": {"300 K": 3e+19, "600 K": 7e+19, "900 K": 1e+20}, "seebeck_coefficient_at_that_power_factor_microvolt_per_K": {"300 K": 140, "600 K": 151, "900 K": 154}, "gap_of_these_bands_eV": 1.31}, "ground_state": {"method": "r²SCAN+rVV10", "program": "dft", "energy_above_hull_meV_per_atom": 0, "magnetic_order": "none"}, "notes_on_the_results": {"notes": ["The bands are r²SCAN's, corrected by a fit to HSE06's own levels at 38 k-points. Near the edges the fit misses a point that is left out of it by about 2 meV, on average.", "The bands have a gap of 1.31 eV, against a gap of 1.03 eV in r²SCAN with spin–orbit coupling.", "Within 0.3 eV of their top, the valence bands have maxima at the zone-boundary point k = (0.5, 0, −0.5) (one valley). Here k is in the reciprocal axes of the conventional cell. Valleys with a barrier of under 15 meV between them count as one. Where two bands cross, the interpolation can make the crossing look like a valley.", "The sums count the calculated bands' states within 1.2 eV of the band edges, with BoltzTraP2's limit on the Fermi function's argument (fd._FD_XMAX) set to 60. For the second set, our script finds the mean squared velocity at each energy in bins of 0.005 meV, on up to eight randomly shifted k-meshes.", "BoltzTraP2 interpolated the bands from 996 k-points that symmetry leaves distinct, and misses further points near the edges by about 1 meV. The crystal's lattice planes lie up to 10.2 Å apart, so each k-point near a band edge was put on a line of 12 across the zone, at right angles to those planes. As a check, the sums were repeated with lines of half as many, and with a Fourier series that is smoother from one line to the next, each time with other random shifts. That changes the given tables of Seebeck coefficients and conductivities by 2% or less, with a coefficient's size taken as at least 86 μV/K and at most 500.", "The undoped values hang on the gap, and the coefficient above all on the assumption that electrons and holes have the same relaxation time. At 600 and 900 K they hold only for a perfect crystal, since a real one's defects can outnumber so few carriers. At 300 K so few carriers cross the gap that they aren't given."]}, "run_times": {"this_property": ["r²SCAN single point, 2 runs (12 atoms): 7 s (30 k-points) and 14 s (120 k-points) on 4 vCPUs (AMD EPYC).", "r²SCAN single point with band energies (12 atoms, 30 k-points, bands at 87 k-points): 9 s on 16 vCPUs (AMD EPYC).", "r²SCAN single point with band energies (12 atoms, 30 k-points, bands at 33 k-points): 13 s on 4 vCPUs (AMD EPYC).", "r²SCAN+SOC single point with band energies, 10 runs (12 atoms, 30 k-points): from 8 s (bands at 5 k-points) to 38 s (bands at 112 k-points) on 16 vCPUs (AMD EPYC), summing to 3.6 min.", "Gaussian-process model of a hybrid's correction to the bands, 3 runs: 2 s each on 4 vCPUs (AMD EPYC), summing to 6 s.", "HSE06+SOC single point with band energies, 2 runs (12 atoms, 18 k-points, light settings): 69 s (bands at 12 k-points) and 2.2 min (bands at 18 k-points) on 16 vCPUs (AMD EPYC).", "r²SCAN+SOC single point with band energies, 5 runs (12 atoms, 30 k-points): from 83 s (bands at 112 k-points) to 6.2 min (bands at 113 k-points) on 16 vCPUs (Intel Xeon), summing to 17 min.", "BoltzTraP2, band interpolation and Boltzmann transport, 3 runs (12 atoms, 9 bands): from 19 s to 49 s (both of those: 996 irreducible k-points) on 4 vCPUs (AMD EPYC), summing to 99 s.", "BoltzTraP2, band interpolation and search for valleys (12 atoms, 9 bands, 439 irreducible k-points): 13 s on 4 vCPUs (AMD EPYC).", "Together these used 6.7 vCPU-hours."]}}